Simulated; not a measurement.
{"material": "MnSb on AlN(000-1)", "family": "contacts to nitride semiconductors", "design": {"semiconductor": "AlN", "face": "(000-1)", "contact": "MnSb"}, "method": "Our DFT code. The contact is strained by up to 7% to fit the semiconductor's face, in up to eight orientations. For each, the learned potential PET-MAD searches where the two crystals end and how their outer atoms lie. Cells are ranked by its interface energy plus its energy for straining 1 nm of the contact. The lowest four, of those within 0.4 J/m² of the lowest, are relaxed in r²SCAN with PAW at 480 eV. Each alternates semiconductor and contact, with no vacuum and two interfaces, which are searched separately. Unless the face is polar, its barrier is the mean of the two. The electrostatic potential in the semiconductor's middle places the bulk's HSE06 band edges against r²SCAN's Fermi level, and the result is the mean over the cells. A cell's k-mesh is shifted to leave out the zone's centre and its other high-symmetry points, so that r²SCAN's narrow gap holds the Fermi level back less. VASP supplied the edges' small steps from the k-mesh to the true extrema, and the valence edge's rise by spin–orbit coupling.", "check_against_measurements": {"summary": "This method failed its comparison with measurements on such contacts. Against published electron barriers of 13 contacts on GaN and AlN, it was 1.16 eV off (root mean square), though studies of n-type and p-type layers differ by more than that among themselves. Within one study, the difference between two contacts was 1.00 eV off, which is worse than the 0.42 eV of predicting none. AlGaN₂, BN, most compounds and interface energies are unchecked. That comparison came before the search was made to favour stoichiometric faces, and a rerun of most of its cases was still worse than predicting none. The calculated gaps of GaN and AlN are 3.15 and 5.61 eV, against a measured 3.43 (Liu et al., MRS Proceedings) and 6.02 (Physical Review B 82, 075208, 2010). So these values are this method's, and aren't known to be a real contact's.", "properties": {}}, "no_result": "1 of its 1 cells gave no result, as their electrons didn't reach self-consistency, their distances or energies were impossible, or their runs were lost.", "run_times": ["structure search with the learned potential PET-MAD (176 atoms): 842 s on 16 vCPUs (AMD EPYC)."]}